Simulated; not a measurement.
{"formula": "SrZnP2", "space_group": "Pnma", "property": "band gap", "method": {"name": "HSE06, without phonons or spin–orbit coupling", "program": "dft", "known_error": "In our tests HSE06 closed several narrow gaps, of up to 0.3 eV, and an optical one of 0.75 eV. A zero can also be false where the real crystal has a lower symmetry."}, "caution": "The crystal's structure or ground state is in some doubt; see the notes after the results.", "structure": {"cell": {"a": 21.731, "b": 3.856, "c": 4.02}, "sites": [["Sr", "4c", 0.1098, 0.25, 0.189], ["Zn", "4c", 0.2502, 0.25, 0.6878], ["P", "4c", 0.0029, 0.25, 0.6738], ["P", "4c", 0.3179, 0.25, 0.1878]], "relaxed_in": "r²SCAN", "starting_structure": "a calculated one from the Alexandria database"}, "values": {"band_gap_eV": 0.0}, "ground_state": {"method": "r²SCAN", "program": "dft", "energy_above_hull_meV_per_atom": 78, "band_gap_eV": 0.0, "magnetic_order": "none"}, "notes_on_the_results": {"notes": ["The bands touch, cross or nearly do, so any gap is under 0.05 eV.", "The band edges aren't followed once the gap has closed, so how far the bands overlap or have crossed is unknown.", "The remaining notes are on the crystal's structure and ground state.", "The ground state's bands, in r²SCAN, touch or overlap only slightly, and that functional can close a real gap."]}, "run_times": {"this_property": ["HSE06 single point with band energies, 3 runs (16 atoms, 50 k-points): from 32 s (bands at 6 k-points) to 34 s (bands at 10 k-points) on 16 vCPUs (AMD EPYC), summing to 1.7 min."]}}